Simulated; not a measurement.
{"formula": "Nb2Co2AlBi", "space_group": "I-42d", "property": "spin–orbit splittings at the band edges", "method": {"name": "r²SCAN with spin–orbit coupling", "program": "dft", "known_error": "In our tests on 11 semiconductors with no atom heavier than tellurium, r²SCAN's split-off energies were typically 5% under the measured ones (in Carrier and Wei, arXiv:cond-mat/0403409), while its gaps are usually too narrow, and its spin splittings have had only one test against measurement (Sakano et al., arXiv:1205.3005)."}, "notes": ["The bands, and so the gap, were made self-consistent with spin–orbit coupling, with no atom moved.", "Coordinates of k are in the reciprocal axes of the conventional cell.", "The remaining notes are on the crystal's structure and ground state.", "r²SCAN puts the magnetic metals Cr, Fe and Co too low in energy beside many of their compounds, so one that has been made can seem unstable, most of all where that element is among its competing phases.", "In an intermetallic compound, boride, carbide or silicide of a transition metal, the gap in r²SCAN can be too wide as well as too narrow."], "values": {"r²SCAN_gap_without_the_coupling_eV": 1.02, "r²SCAN_gap_with_the_coupling_eV": 0.98, "valence_top_at": "Γ", "conduction_bottom_at": "near k = (0.01, 0, 0.97)", "valence_spin_splitting_meV": 0, "valence_spin_splitting_coefficient_α_eV_Å": "under 0.05", "conduction_spin_splitting_meV": 1}, "structure": {"cell": {"a": 5.896, "c": 11.782}, "sites": [["Nb", "8c", 0, 0, 0.2409], ["Co", "8d", 0.2343, 0.25, 0.125], ["Al", "4a", 0, 0, 0], ["Bi", "4b", 0, 0, 0.5]], "relaxed_in": "r²SCAN", "starting_structure": "a calculated one from the Open Quantum Materials Database"}, "ground_state": {"method": "r²SCAN", "program": "dft", "energy_above_hull_meV_per_atom": 144, "magnetic_order": "none"}, "notes_on_the_results": {"notes": ["Without the coupling, neither edge is a threefold level that lies clear of the other bands, so no split-off energy is given.", "Spins at the valence edge: the band's two branches lie within 1 meV of each other. Near Γ they have no splitting that is linear in k, or one with a coefficient under 0.05 eV Å. The fit gives about 0.012, which is too small to be resolved here.", "Spins at the conduction edge: the band's two branches lie 1.1 meV apart. The edge lies 0.020 Å⁻¹ from the zone-boundary point k = (0, 0, 1), where time reversal makes them meet, and 4.8 meV lower than the band there. That is more than the splitting, so the edge has been moved by something else, and no linear coefficient describes it."]}, "run_times": {"this_property": ["r²SCAN+SOC single point with band energies (12 atoms, 75 k-points, with a search for the band edges over many further k-points): 32 s on 16 vCPUs (AMD EPYC)."]}}